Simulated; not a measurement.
{"property": "how strain changes a hop's barrier", "host": "bixbyite Y2O3", "formula": "Y2O3", "defect": "an interstitial Pd", "symbol": "Pd_i", "method": "Plane-wave PAW DFT, in a supercell of 160 sites with one k-point away from Γ, Gaussian smearing of 0.01 eV and no symmetry, at 0 K and without vibrations, dispersion or spin–orbit coupling. The starts are the lowest form and the highest saddle of the lowest path for long-range travel that a search with elastic bands had found in r²SCAN, without strain and with an older build. r²SCAN relaxed the atoms to 0.005 eV/Å without strain, and to 0.01 at each strain of the series. The saddle, to twice those forces, came from a minimum-mode search that tested its curvature and order once but not its ends, and was mostly followed by relaxations across that mode and our own Newton steps along it. HSE06 and PBEsol each moved the atoms again, without strain. Each method has its own lattice and elastic constants, and its cutoff's middle is 570 eV in r²SCAN, 510 eV in HSE06 and 510 eV in PBEsol. Each relaxed cell was searched for lower electronic states, with an open shell's net spin held. A strained one starts from the unstrained structure and magnetic order, so another form may come lower under strain. Dipoles come from the stress less the perfect supercell's, averaged over the defect's own symmetry. Charged formation energies have Kumagai and Oba's correction, with r²SCAN's static permittivity and its slope in the strain. Their dipoles take the band edge's own slope, in place of the program's estimated offset. A barrier is a plain difference of energies.", "known_error": "This kind missed its check against measurements. The main methods missed five measured migration volumes, all small, by 93% of their mean size on average. Only one was in a host with a gap, germanium, where r²SCAN has the right sign but over twice the size. No saddle's anisotropy was checked. A migration volume can depend on the supercell's size, mostly in oxides and Ge. In r²SCAN a larger supercell changed 13 of 77 migration volumes by over 10% and 0.5 Å³, with a median of 19% among those. Ten of them were among the 32 in oxides, and two among the five in Ge.", "definitions": "Strain and stress are positive in tension. The conventional cell's a lies along x and its b in the plane of x and y, and tensors are listed as xx, yy, zz, yz, xz and xy. The elastic dipole is minus the formation energy's slope in the strain, with the atoms' chemical potentials fixed. The relaxation volume is that energy's slope in the pressure, where 1 Å³ is 6.24 meV/GPa. It's the crystal's change of volume at a fixed number of sites. An atom's listed neighbours are only its nearest, and may leave out bonds that are over about a tenth longer. A charged defect's values depend on where its electrons go, and have the Fermi level tied to the valence band's top unless they name the conduction band. Where a strain splits either edge, dipoles and slopes take its mean. The barrier is the saddle's energy over the lowest form's, which needn't lie beside it, and leaves out the defect's formation. The migration dipole is the saddle's less the mean over the lowest form's orientations, and a positive migration volume means that pressure raises the barrier. Under biaxial strain the crystal is a film on the named plane with a free face, and under uniaxial stress a bar along the named direction with free sides, both by linear elasticity. Slopes are for the printed orientation under each equivalent plane or direction. The series takes at each sign the one that lowers the energy most, as if the defect could turn, and does so for the form and the saddle separately, so it gives the easiest copy of this hop, which needn't be enough for long-range travel. The barrier's slopes hold only while a strain splits the lowest form's orientations by less than kT.", "notes": ["By the search, a change of spin on the way could lower the barrier.", "This charge needn't be the stable one at a given Fermi level.", "All the methods share a supercell and k-point that needn't have the host's symmetry. Where an unpaired electron has nearly equal orbitals to choose from, that can pick one or turn the dipole."], "host_crystal": {"space_group": "Ia-3", "a_b_c_Å": {"r²SCAN": [10.609, 10.609, 10.609], "HSE06": [10.587, 10.587, 10.587], "PBEsol": [10.544, 10.544, 10.544]}, "volume_per_atom_Å3": {"r²SCAN": 14.93, "HSE06": 14.83, "PBEsol": 14.65}, "bulk_modulus_GPa": {"r²SCAN": 149, "HSE06": 149, "PBEsol": 149}, "elastic_constants_in_r²SCAN_GPa": {"C11": 223, "C12": 112, "C44": 75}, "band_gap_eV": {"r²SCAN": 4.67, "HSE06": 5.69, "PBEsol": 4.12}, "gap_under_pressure_meV_per_GPa": {"r²SCAN": 27.2, "HSE06": 28.9, "PBEsol": 25.6}}, "lowest_form": {"charge": 2, "net_spin_μB": 2, "structure_in_r²SCAN": {"point_group_within_0.04_Å": "-3", "in_words": "One Pd lies between the sites, with 6 O at 2.26 to 2.27 Å and 6 Y at 2.84 Å. The largest moments, in μB, are 1.07 on Pd, 0.14 on O, 0.14 on O and 0.14 on O.", "nearest_atoms_Å": ["Pd 0.00 0.00 0.00", "O 1.10 -1.52 1.26", "O 1.52 1.26 1.10", "O -1.10 1.52 -1.26", "O -1.26 1.10 1.52", "O -1.52 -1.26 -1.10", "O 1.26 -1.10 -1.52", "Y -2.82 0.34 -0.01", "Y -0.34 -0.01 -2.82", "Y -0.01 2.82 0.34", "Y 2.82 -0.34 0.01", "Y 0.34 0.01 2.82", "Y 0.01 -2.82 -0.34"]}, "Bader_charges_and_volumes_in_r²SCAN": "Pd +0.69 e and 14.4 Å³; the perfect host's O -1.47 e and 16.2 Å³; the perfect host's Y +2.21 e and 12.9 Å³", "elastic_dipole_eV": {"r²SCAN": [9.4, 9.4, 9.4, -0.6, -0.6, 0.6], "HSE06": [9.3, 9.3, 9.3, -0.6, -0.6, 0.6], "PBEsol": [9.3, 9.3, 9.3, -0.7, -0.7, 0.7]}, "relaxation_volume_Å3": {"r²SCAN": 10.1, "HSE06": 10.0, "PBEsol": 10.0}, "relaxation_volume_with_the_Fermi_level_at_the_conduction_band_Å3": {"r²SCAN": 18.8, "HSE06": 19.2, "PBEsol": 18.2}}, "saddle": {"charge": 2, "net_spin_μB": 2, "structure_in_r²SCAN": {"point_group_within_0.04_Å": "1", "in_words": "One Pd lies between the sites, with 3 O at 1.98 to 2.09 Å, 2 Y at 2.66 to 2.70 Å and 1 Y at 2.86 Å. The host's other largest moves are Y by 0.61 Å and Y by 0.30 Å. The largest moments, in μB, are 0.94 on Pd, 0.25 on O, 0.24 on O and 0.22 on O.", "nearest_atoms_Å": ["Pd 0.00 0.00 0.00", "O -1.66 -0.56 0.90", "O 0.89 -0.24 -1.76", "O 0.82 1.88 0.36", "Y -0.89 -2.35 -0.86", "Y -0.70 1.26 2.28", "Y 2.65 0.83 -0.68"]}, "Bader_charges_and_volumes_in_r²SCAN": "Pd +0.60 e and 16.3 Å³", "elastic_dipole_eV": {"r²SCAN": [15.2, 11.0, 12.6, 4.0, -4.1, 3.3], "HSE06": [15.5, 11.1, 12.7, 4.4, -4.2, 3.5], "PBEsol": [14.8, 10.1, 11.9, 3.9, -4.0, 3.5]}, "relaxation_volume_Å3": {"r²SCAN": 13.9, "HSE06": 14.1, "PBEsol": 13.2}, "relaxation_volume_with_the_Fermi_level_at_the_conduction_band_Å3": {"r²SCAN": 22.6, "HSE06": 23.4, "PBEsol": 21.4}}, "hop": {"largest_moves_between_its_ends": "Pd by (-1.4, 1.3, -1.3) Å", "barrier_eV": {"r²SCAN": 1.89, "HSE06": 1.98, "PBEsol": 1.76}, "migration_dipole_eV": {"r²SCAN": [5.8, 1.6, 3.2, 4.0, -4.1, 3.3], "HSE06": [6.2, 1.8, 3.4, 4.4, -4.2, 3.5], "PBEsol": [5.4, 0.8, 2.6, 3.9, -4.0, 3.5]}, "migration_volume_Å3": {"r²SCAN": 3.8, "HSE06": 4.1, "PBEsol": 3.2}, "slopes_of_the_barrier": {"meV_per_%_of_biaxial_strain": {"(0 0 1)": {"r²SCAN": -42, "HSE06": -46, "PBEsol": -36}, "(0 1 0)": {"r²SCAN": -74, "HSE06": -78, "PBEsol": -73}, "(1 0 0)": {"r²SCAN": 10, "HSE06": 8, "PBEsol": 21}}, "meV_per_%_of_strain_under_uniaxial_stress": {"[1 1 0]": {"r²SCAN": -56, "HSE06": -60, "PBEsol": -56}, "[1 -1 0]": {"r²SCAN": 22, "HSE06": 23, "PBEsol": 28}, "[1 0 -1]": {"r²SCAN": -79, "HSE06": -82, "PBEsol": -77}, "[1 0 1]": {"r²SCAN": 19, "HSE06": 19, "PBEsol": 19}, "[0 1 -1]": {"r²SCAN": 52, "HSE06": 56, "PBEsol": 55}, "[0 1 1]": {"r²SCAN": -44, "HSE06": -50, "PBEsol": -38}}}, "classical_rates_with_an_assumed_prefactor_of_1e13_per_s": {"at_400_°C": {"log10_of_hops_per_s": {"r²SCAN": -1.2, "HSE06": -1.9, "PBEsol": -0.2}, "factor_at_1_GPa_of_pressure": {"r²SCAN": 0.66, "HSE06": 0.64, "PBEsol": 0.71}, "range_of_the_methods_in_decades": 1.7}}}, "agreement_of_the_methods": "Each of the defect's volumes and slopes has 3 methods. Of the 14 that aren't close to zero, they agree on every sign, and their range is a median 7% of the largest size.", "series_in_r²SCAN": {"hydrostatic_pressure": {"volume_change_%": [-1.5, 0.0, 1.5], "pressure_GPa": [2.31, 0.0, -2.16], "lowest_form": {"mean_distance_from_Pd_to_its_6_nearest_O_Å": [2.257, 2.265, 2.272]}, "saddle": {"mean_distance_from_Pd_to_its_3_nearest_O_Å": [2.011, 2.016, 2.022]}, "barrier_eV": [1.946, 1.893, 1.84]}, "biaxial_strain_on_(0 0 1)_unless_another_is_named": {"strain_%": [-2.0, -1.0, 0.0, 1.0, 2.0], "stress_GPa": [-4.7, -2.29, 0.0, 2.16, 4.2], "volume_change_per_unit_strain": 0.99, "lowest_form": {"mean_distance_from_Pd_to_its_6_nearest_O_Å": [2.254, 2.26, 2.265, 2.27, 2.275]}, "saddle": {"plane": ["(1 0 0)", "(1 0 0)", null, "(0 1 0)", "(0 1 0)"], "mean_distance_from_Pd_to_its_3_nearest_O_Å": [2.02, 2.017, 2.016, 2.025, 2.036]}, "barrier_eV": [1.836, 1.875, 1.893, 1.808, 1.698]}, "uniaxial_stress_along_[1 1 0]_unless_another_is_named": {"strain_%": [-1.0, 0.0, 1.0], "stress_GPa": [-1.81, 0.0, 1.76], "volume_change_per_unit_strain": 0.4, "lowest_form": {"direction": ["[1 -1 0]", null, "[1 1 0]"], "mean_distance_from_Pd_to_its_6_nearest_O_Å": [2.26, 2.265, 2.264]}, "saddle": {"direction": ["[0 1 -1]", null, "[1 0 -1]"], "mean_distance_from_Pd_to_its_3_nearest_O_Å": [2.014, 2.016, 2.019]}, "barrier_eV": [1.841, 1.893, 1.822]}}, "run_times": ["r²SCAN relaxation and search for lower states of the perfect supercell, in the DFT code (160 atoms): 117 s on 16 vCPUs (AMD EPYC).", "r²SCAN relaxation and search for lower states, in the DFT code (161 atoms): 412 s on 16 vCPUs (AMD EPYC 9755).", "r²SCAN relaxations and searches for lower states under strain of the perfect supercell, in the DFT code, 8 runs (160 atoms): 215 to 550 s each on 16 vCPUs (AMD EPYC).", "r²SCAN relaxations and searches for lower states under strain, in the DFT code (161 atoms): 2,283 s on 16 vCPUs (Intel Xeon 6975P-C).", "r²SCAN saddle search and search for lower states, in the DFT code (161 atoms): 2,227 s on 16 vCPUs (AMD EPYC 9755).", "r²SCAN saddle searches and searches for lower states under strain, in the DFT code (161 atoms): 3,700 s on 16 vCPUs (Intel Xeon 6975P-C).", "HSE06 relaxation and search for lower states of the perfect supercell, in the DFT code (160 atoms): 39 s on one H200.", "HSE06 relaxation and search for lower states, in the DFT code (161 atoms): 37 s on one H100.", "HSE06 saddle search and search for lower states, in the DFT code (161 atoms): 79 s on one H100.", "PBEsol relaxation and search for lower states of the perfect supercell, in the DFT code (160 atoms): 136 s on 8 vCPUs (AMD EPYC).", "PBEsol relaxation and search for lower states, in the DFT code (161 atoms): 385 s on 8 vCPUs (AMD EPYC 9755).", "PBEsol saddle search and search for lower states, in the DFT code (161 atoms): 659 s on 8 vCPUs (AMD EPYC 9755)."]}